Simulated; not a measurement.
{"formula": "Ta6NbGa", "space_group": "Pm-3", "property": "electric field gradients and quadrupole couplings", "method": {"name": "r²SCAN", "program": "dft", "known_error": "In our tests on 74 crystals, 83 quadrupole couplings of various elements lay typically 10% from the measured ones, and within 25% four times in five, though small ones can be far off."}, "notes": ["The gradients are for atoms at rest. Vzz is the tensor's principal value of largest size. A coupling is the size of eQVzz/h, for the isotope's tabulated quadrupole moment Q (Stone, IAEA, INDC(NDS)-0833, 2021).", "Spin–orbit coupling is left out, which can move the gradients at and beside Ta. In our tests it moved some heavy elements' by next to nothing, and Bi's in Bi₂Se₃ by over half."], "structure": {"cell": {"a": 5.219}, "sites": [["Ta", "6f", 0.248, 0, 0.5], ["Nb", "1a", 0, 0, 0], ["Ga", "1b", 0.5, 0.5, 0.5]], "relaxed_in": "r²SCAN", "starting_structure": "a calculated one from the Alexandria database"}, "values": {"sites": {"Ta": {"Vzz_1e21_V_per_m2": -23.4, "asymmetry": 0.61, "Vzz_axis": "along ⟨100⟩", "isotope": "181Ta", "quadrupole_coupling_size_MHz": 1790, "highest_NQR_line_MHz": 369}, "Nb": {"Vzz_1e21_V_per_m2": 0.0}, "Ga": {"Vzz_1e21_V_per_m2": 0.0}}}, "ground_state": {"method": "r²SCAN", "program": "dft", "energy_above_hull_meV_per_atom": 68, "magnetic_order": "none"}, "notes_on_the_results": {"notes": ["By Löwdin's projections, Ta's d orbitals hold 4.09 electrons, and dxy + dx²−y² − (dxz + dyz)/2 − dz² is −0.01, with z along the axis of Vzz. These counts move charge from anions to cations, so they compare only between sites with like neighbours, and to about 0.03 electron. A positive imbalance makes Vzz more positive, but uneven p orbitals, which aren't counted, often outweigh it."]}, "run_times": {"this_property": ["r²SCAN single point with electric field gradients (8 atoms, 2,662 k-points): 9 s on 16 vCPUs (AMD EPYC).", "r²SCAN single point with electric field gradients (8 atoms, 1,372 k-points): 18 s on 4 vCPUs (AMD EPYC).", "r²SCAN single point (8 atoms, 686 k-points): 14 s on 4 vCPUs (AMD EPYC).", "Together these used 4.5 vCPU-minutes."]}}